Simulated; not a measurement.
{"formula": "CaCoNi", "space_group": "Imma", "property": "magnetic ground state among collinear orders", "method": {"name": "r²SCAN", "program": "dft", "known_error": "On metals of V to Ni other than oxides and halides in our tests, it told rightly whether a magnet has a net moment or is an antiferromagnet in 82 of 96, made strong magnets' net moments 14% too large on average, and gave moments to 13 of 22 that have no magnetic order. Its competing phases and elements may have used any of our builds. Put on one zero, their energies agreed within 0.13 meV per atom in nine of ten, but about one magnetic run in fifty ended in another state."}, "notes": ["The moments are spins alone, and a site's is that within a sphere whose radius is about 0.4 of its atom's shortest bond.", "Moments that are too large can reverse the polarisation's sign, as they do in iron.", "r²SCAN puts the magnetic metals Cr, Fe and Co too low in energy beside many of their compounds, so one that has been made can seem unstable, most of all where that element is among its competing phases.", "In our tests r²SCAN made most magnetic metals' net moments too large, a few by over half. A weak moment can be several times too large, and even a large one may not be real."], "caution": "Some of these results are doubtful; see the notes after them.", "values": {"magnetic_order": "ferromagnetic", "kind_of_order_is_decided_in_this_method": true, "net_moment_μB_per_formula_unit": 1.73, "magnetisation_T": 0.43, "site_moments_μB": {"Ca": -0.12, "Ni": 0.42, "Co": 1.78}, "spin_polarisation_at_fermi_level_percent": -46, "list_of_orders": [{"order": "parallel spins", "energy_meV_per_magnetic_atom": 0}, {"order": "spins opposed in none of the Co–Co pairs at 2.44 Å, 1/4 at 4.49 Å and half at 5.26 Å", "energy_meV_per_magnetic_atom": 39}, {"order": "spins opposed in none of the Co–Co pairs at 2.44 Å, half at 4.49 Å and all at 5.26 Å", "energy_meV_per_magnetic_atom": 52}, {"order": "spins opposed in none of the Co–Co pairs at 2.44 Å, all at 4.49 Å and none at 5.26 Å", "energy_meV_per_magnetic_atom": 94}, {"order": "spins opposed in all of the Co–Co pairs at 2.44 Å, all at 4.49 Å and none at 5.26 Å", "energy_meV_per_magnetic_atom": 209}]}, "structure": {"cell": {"a": 5.259, "b": 4.877, "c": 7.283}, "sites": [["Ca", "4e", 0, 0.25, 0.6276], ["Ni", "4c", 0.25, 0.25, 0.25], ["Co", "4a", 0, 0, 0]], "relaxed_in": "r²SCAN", "starting_structure": "a guess, made by putting other elements into a structure that a learned potential had relaxed, and scaling its cell"}, "ground_state": {"method": "r²SCAN", "program": "dft", "energy_above_hull_meV_per_atom": 106}, "notes_on_the_results": {"notes": ["By their coarse meshes of k-points, the list's energies can be several meV off.", "The polarisation is averaged over about 0.1 eV, and is negative since it favours the minority spin.", "This is the lowest state found from 12 collinear starts. The list's distances and energies, per Co, are from rougher runs with fewer k-points, on the structure relaxed from parallel spins. With the two compared states relaxed and with the full k-points, the best other state of short period (spins opposed in none of the pairs at 2.44 Å, half at 4.49 Å and all at 5.26 Å) lies 54 meV per Co higher. An order that turns over less often, as with two layers up and two down, or unevenly, as with one spin in four, lies closer to parallel spins, at +39 meV per Co in the rougher runs, but isn't counted as the best other state. The list leaves out further states, from +127 up."]}}